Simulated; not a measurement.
{"formula": "Ba2(O2)F2", "space_group": "C2/m", "property": "relaxed structure and formation energy", "method": {"name": "r²SCAN", "program": "dft", "known_error": "On oxides and halides in our tests, it missed measured formation enthalpies by 0.07 eV per atom and volumes by 1% on average. Its competing phases and elements may have used one too. Put on one zero, their energies agreed within 0.13 meV per atom in nine of ten, but about one magnetic run in fifty ended in another state."}, "notes": ["A learned potential took the relaxation's first steps, and DFT finished it. No distortion of lower symmetry was looked for, except any that an order of spins or orbitals brings, so the crystal may be unstable against one.", "The hull is built from a list of measured and predicted phases of these elements, in the same method. Most of those were relaxed by a learned potential and then loosely by DFT, which in a few left the potential's cell as it was.", "The formation energy is relative to bcc Ba, O₂ molecules and F₂ molecules.", "Our list of phases has no other structure of this formula, so none was compared.", "The gap in r²SCAN is typically 20 to 30% too narrow, by our tests."], "structure": {"cell": {"a": 7.756, "b": 4.047, "c": 6.93, "beta": 96.12}, "sites": [["Ba", "4i", 0.1385, 0, 0.2334], ["O", "4i", 0.425, 0, 0.0571], ["F", "4i", 0.1713, 0, 0.621]], "relaxed_in": "r²SCAN", "before_relaxation": {"source": "a calculated one from the Open Quantum Materials Database", "space_group": "C2/m", "cell": {"a": 7.736, "b": 4.035, "c": 6.926, "beta": 96.37}, "sites": [["Ba", "4i", 0.1395, 0, 0.234], ["O", "4i", 0.4267, 0, 0.0612], ["F", "4i", 0.1714, 0, 0.621]]}}, "values": {"formation_energy_eV_per_atom": -3.117, "energy_above_hull_meV_per_atom": 18, "cohesive_energy_eV_per_atom": 5.04, "band_gap_eV": 3.86, "gap_is_direct": true, "least_direct_gap_eV": 3.86, "density_g_per_cm3": 5.29, "volume_Å3_per_atom": 18.02, "magnetic_order": "none", "dimensions_of_bonding": 3, "is_polar": false, "nearest_neighbours_Å": {"O–O": 1.48, "Ba–F": 2.64}, "neighbours": {"Ba": "4 F (2 at 2.64, 1 at 2.67 and 1 at 2.70 Å) and 5 O (1 at 2.65, 2 at 2.81 and 2 at 2.86 Å)", "O": "1 O at 1.48 Å and 5 Ba (1 at 2.65, 2 at 2.81 and 2 at 2.86 Å)", "F": "4 Ba (2 at 2.64, 1 at 2.67 and 1 at 2.70 Å)"}, "shortest_distances_of_other_pairs_Å": {"Ba–Ba": 3.69}, "lowest_mixture_of_other_formulas": [{"formula": "BaF2", "space_group": "Fm-3m", "share_of_atoms": 0.5, "formation_energy_eV_per_atom": -4.183, "structure_is_from": "the Materials Project"}, {"formula": "BaO2", "space_group": "I4/mmm", "share_of_atoms": 0.5, "formation_energy_eV_per_atom": -2.087, "structure_is_from": "the Materials Project"}], "energy_above_that_mixture_meV_per_atom": 18}, "notes_on_the_results": {"notes": ["Through its 5 O and 4 F, Ba shares faces with 3 Ba, and edges with 11 Ba.", "The relaxed crystal is itself among the listed phases, one from OQMD.", "No moments survive from a start with parallel spins.", "The band gap is direct, at the zone-boundary point k = (1, 0, 0). Here k is in the reciprocal axes of the conventional cell."]}, "run_times": {"relaxation_and_ground_state": ["The learned potential PET-MAD, first guess at the structure, which DFT may not use (6 atoms): 10 s on 4 vCPUs (AMD EPYC).", "r²SCAN single point, 2 runs (6 atoms): 10 s (96 k-points, spin-polarised) and 19 s (384 k-points) on 4 vCPUs (Intel Xeon Platinum 8259CL).", "r²SCAN relaxation (6 atoms, 96 k-points, 6 steps): 9 s on 4 vCPUs (Intel Xeon 6975P-C).", "r²SCAN single point with band energies, 2 runs (6 atoms, 96 k-points): 5 s (bands at 6 k-points) and 18 s (bands at 161 k-points) on 4 vCPUs (Intel Xeon).", "Together these used 4.7 vCPU-minutes."]}}